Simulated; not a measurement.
{"formula": "CsPbBr3", "space_group": "Pnma", "property": "the elastic constants, and the bulk, shear and Young's moduli", "method": {"name": "small strains, starting from the crystal as relaxed in RPBE", "program": "our DFT code", "run_in": "RPBE", "as_run": ["Our DFT code strained the relaxed crystal, in RPBE."], "in_general": "The cell is strained slightly along each independent direction, its atoms are relaxed, and the elastic constants are read from the stresses, in the ground state's own method and magnetic order. The moduli are Hill's means for a dense polycrystal at 0 K. They say how a perfect crystal gives at first, and nothing of when it yields or breaks. Our DFT code, VASP or ABINIT gives the forces and stresses, and our own scripts fit the constants to them. Outside our DFT code they also relax the atoms, and they correct VASP's stress for its cutoff."}, "notes": ["Our DFT code strained the relaxed crystal, in RPBE."], "structure": {"cell": {"a": 8.67, "b": 12.192, "c": 8.547}, "sites": [["Cs", "4c", 0.0427, 0.25, 0.4904], ["Pb", "4a", 0, 0, 0], ["Br", "4c", 0.4869, 0.25, 0.5649], ["Br", "8d", 0.2132, 0.5338, 0.7123]], "relaxed_in": "RPBE", "starting_structure": "a measured one from the Crystallography Open Database"}, "values": {"bulk_modulus_in_GPa": 14, "shear_modulus_in_GPa": 6, "Young's_modulus_in_GPa": 16}, "notes_on_the_results": {"notes": ["Elastic constants in GPa (atoms relaxed under strains of about 1%, x along a and y in the plane of a and b): C₁₁ = 22.3, C₁₂ = 8.3, C₁₃ = 12.8, C₂₂ = 26.7, C₂₃ = 8.9, C₃₃ = 19.9, C₄₄ = 5.1, C₅₅ = 9.3, C₆₆ = 5.7.", "A polycrystal, by Hill's mean: bulk modulus 14.3 GPa, shear modulus 6.3 GPa, Young's modulus 16.5 GPa, Poisson's ratio 0.31."]}, "run_times": {"this_calculation": ["Our DFT code, RPBE relaxation in a fixed cell for the elastic constants, 7 runs (20 atoms, 24 k-points): from 15 s (5 steps) to 43 s (6 steps) on 16 vCPUs, summing to 3.5 min."]}}